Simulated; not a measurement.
{"formula": "Cs2AgF4", "space_group": "Cmce", "property": "lattice thermal conductivity", "of": {"temperature_K": 300}, "method": {"name": "the phonons' Boltzmann equation with three-phonon, four-phonon and isotope scattering but none by spins, and wave-like tunnelling between branches, on forces from r²SCAN", "program": "The DFT code, phono3py 4.13 and FourPhonon 1.3, with our own scripts for the force constants", "known_error": "In our tests near 300 K, some in PBEsol, crystals that were too anharmonic for this method or had imaginary modes came out at 0.3 to 4 times the measured value."}, "notes": ["The crystal is taken as perfectly ordered, and any mixing of its elements on one kind of site, as in a solid solution, would usually lower the conductivity, and greatly if their masses differ widely.", "The forces are those of the ferromagnetic state that was calculated, at 0 K. Heat that the spins carry is left out, and so is their scattering of phonons. That scattering would lower the lattice's part, above all where the spins are disordered. In our test at 300 K, MnF₂, MnO and MnTe, and NiO and Fe₂O₃ with a U, came out at 0.7 to 1.4 times their measured conductivities, but Cr₂O₃ at 3.4 times.", "Wavevectors q are in the reciprocal axes of the conventional cell.", "The remaining notes are on the crystal's structure and ground state.", "r²SCAN can choose the wrong magnetic order, or give one to a crystal that really has none."], "caution": "Some of these results are doubtful; see the notes after them.", "structure": {"cell": {"a": 14.309, "b": 6.45, "c": 6.45}, "sites": [["Cs", "8d", 0.3571, 0, 0], ["Ag", "4a", 0, 0, 0], ["F", "8d", 0.1491, 0, 0], ["F", "8f", 0, 0.2307, 0.2307]], "relaxed_in": "r²SCAN", "starting_structure": "a calculated one from the Materials Project"}, "values": {"conductivity_W_per_m_K": null}, "ground_state": {"method": "r²SCAN", "program": "dft", "energy_above_hull_meV_per_atom": 0, "magnetic_order": "ferromagnetic", "kind_of_order_is_decided_in_this_method": false}, "notes_on_the_results": {"notes": ["The conductivity isn't settled, since in displacements as large as thermal motion's at 300 K the cubic forces are 30.3% of the harmonic ones, and we trust force constants of the lattice at rest only up to 30%. The fitted force constants give no imaginary phonon.", "Its phonons' widths are on average 10.6% of their frequencies, where we trust this perturbation theory only up to 8%. The solution itself came to 0.87 W/(m K), as a mean over directions. That and the figures below may be far off, and count as no values. In our tests, crystals that were too anharmonic mostly came out at 0.4 to 0.9 times their measured conductivities, but CuI at 4 times. The force constants were fitted to the forces in 100 randomly displaced supercells, with Born charges found by perturbation theory with PBEsol+U, on the crystal as relaxed in that, with a U of 5 eV on Ag.", "By direction, the solution came to 0.72 W/(m K) along a, 0.97 along b and 0.92 along c.", "The heat capacity is 1.82 MJ/(m³ K). In displacements as large as classical thermal motion's, the cubic forces are 30% of the harmonic ones. The strongest bonds set that figure, which says little of a loosely held atom. Over all the modes, most of which carry little heat, the phonons' widths are on average 10.6% of their frequencies. Four-phonon collisions make 15% of the scattering of those that carry the heat.", "Half of the heat is carried by phonons below 28 cm⁻¹, and nine tenths below 80, in a spectrum that reaches 434 and whose widest gap runs from 217 to 278. Half is carried by free paths of over 16 nm, in modes that hold 0.67% of the heat capacity. Half is carried by phonons that are faster than 1.6 km/s, and half by those that live longer than 8.5 ps. These medians follow whichever modes still carry the heat, so more scattering can raise them.", "By frequency, in steps of 20 cm⁻¹ from zero, the shares of the heat are 29, 45, 10, 6, 3, 1, 0, 0 and 0%, with 5% above 180. By branch, counted from the lowest at each wavevector, the first 6 carry 31, 25, 23, 1, 1 and 1%, and the other 36 together 18%.", "These are the 8 modes with the largest shares of the heat on this mesh of 486 wavevectors, each with its number of equivalent wavevectors, its frequency, speed and lifetime, and their joint share: branch 3 at q = (0, 1/9, 1/9), ×4, 26 cm⁻¹, 3.0 km/s, 15 ps, 3.3%; branch 3 at q = (1/3, 1/9, 1/9), ×8, 33 cm⁻¹, 2.7 km/s, 9.2 ps, 3.2%; branch 1 at q = (1/3, 1/9, 0), ×4, 15 cm⁻¹, 1.7 km/s, 30 ps, 2.5%; branch 3 at q = (1/3, 0, 0), ×2, 27 cm⁻¹, 3.4 km/s, 11 ps, 2.3%; branch 2 at q = (0, 1/9, 0), ×2, 11 cm⁻¹, 1.9 km/s, 50 ps, 2.3%; branch 3 at q = (1/3, 1/9, 0), ×4, 30 cm⁻¹, 3.0 km/s, 9.3 ps, 2.3%; branch 3 at q = (1/3, 0, 1/9), ×4, 29 cm⁻¹, 3.0 km/s, 9.3 ps, 2.3%; branch 1 at q = (0, 1/9, 1/9), ×4, 10 cm⁻¹, 1.4 km/s, 52 ps, 2.3%. The modes nearest Γ also stand for the longer waves that the mesh misses, so their shares, and those of the lowest frequencies, depend on the mesh. The four-phonon rates are sampled at random, so the lifetime and share of a mode that is scattered mostly that way can be far off.", "It would be 17% higher without four-phonon scattering, the same with one isotope of each element, and the same by relaxation times. Tunnelling between modes gives 19% of it, or 0.17 W/(m K), which is left out of the shares of the heat above. Our own correction for the longest sound waves, which phono3py's mesh samples poorly, gives 12% of the conductivity. In grains of 100 nm, whose walls scatter every phonon, it is 0.72 W/(m K), or 83% as much. That includes 0.17 W/(m K) of tunnelling, which was calculated again with the walls' scattering added to the modes' widths. Of the heat in those grains, tunnelling aside, half is carried below 30 cm⁻¹ and nine tenths below 92, and the lowest three branches carry 75%. With tunnelling, the conductivity within such a grain is 0.59 W/(m K) along a, 0.80 along b and 0.78 along c. Tunnelling isn't calculated again for the mean values without four-phonon scattering and with one isotope of each element, but is held at 0.17 W/(m K).", "By the fitted force constants, the lowest optical mode at Γ is 53 cm⁻¹, with 98% of its kinetic energy on Cs; and the lowest mode of the waves that double the cell, at the zone-boundary point q = (1, 0, 0), is 20 cm⁻¹, moving the atoms mostly along c, with 56% of its kinetic energy on Cs, 27% on Ag and 18% on F. Under 40 cm⁻¹ the fit can be off by tens of cm⁻¹, and can hide a weak instability. A mode can be low because its atoms are heavy, so these shares needn't show which atom is held most loosely.", "At 300 K its phonons are strongly damped. Heat then also shifts their frequencies, which is left out, and can change the value by a third or more.", "A separate calculation of its harmonic spectrum, by frozen waves, found no imaginary mode at its own wavevectors.", "The remaining notes are on the crystal's structure and ground state.", "The magnetic order is undecided, since the lowest states are too close to rank with confidence.", "Without a U, the gap in r²SCAN of a compound with moments on an open d shell can be several times too narrow."]}, "run_times": {"this_property": ["Drawing of randomly displaced supercells: 2 s on 4 vCPUs (AMD EPYC).", "r²SCAN single point, 104 runs (spin-polarised): from 16 s (56 atoms, 6 k-points) to 73 s (70 atoms, 12 k-points) on 16 vCPUs, summing to 51 min.", "PBEsol+U single point, 5 runs (14 atoms, spin-polarised): from 8 s (16 k-points, light settings) to 24 s (128 k-points) on 4 vCPUs (AMD EPYC), summing to 68 s.", "PBEsol+U search for the lowest filling of the orbitals, 2 runs (14 atoms, 15 k-points, spin-polarised, light settings): 7 to 52 s each on 4 vCPUs (AMD EPYC).", "PBEsol+U relaxation (14 atoms, 36 k-points, spin-polarised, 7 steps): 29 s on 4 vCPUs (AMD EPYC).", "PBEsol+U single point with band energies, 3 runs (14 atoms, 128 k-points, spin-polarised): from 15 s (bands at 64 k-points) to 18 s (bands at 42 k-points) on 16 vCPUs (AMD EPYC), summing to 50 s.", "PBEsol+U single point with band energies (14 atoms, 128 k-points, bands at 9 k-points, spin-polarised): 35 s on 4 vCPUs (AMD EPYC).", "PBEsol+U DFPT permittivity and Born charges with their ground state (14 atoms, 75 k-points, further k-points of its own for the field's response, spin-polarised): 38 s on 16 vCPUs (AMD EPYC).", "phono3py and FourPhonon, phonon Boltzmann transport with three-phonon scattering and randomly sampled four-phonon processes, after a fit of force constants to given forces (14 atoms, 486 three-phonon q-points): 7.0 min on 16 vCPUs (AMD EPYC).", "Together these used 16 vCPU-hours."]}}